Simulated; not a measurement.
{"formula": "Sc5Sb2", "space_group": "Cmcm", "property": "plasma frequency and Fermi velocity", "method": {"name": "r²SCAN", "program": "The DFT code and BoltzTraP2 26.3.1", "known_error": "In our tests on 28 metals, its plasma frequencies missed the measured ones by 13% in the median and were mostly too high, most of all in the magnets Fe and FeSn, at 1.7 and 2.6 times the measured."}, "notes": ["BoltzTraP2 interpolated the bands from 830 irreducible k-points. The sums over the Fermi surface are at 300 K, without spin–orbit coupling. The plasma frequency is Drude's, unscreened. All electrons are taken to have one mean free path λ, which isn't calculated. Correlations that make electrons heavier are left out.", "These are the figures of the magnetic order that is given, and can change much with that order."], "caution": "The crystal's structure or ground state is in some doubt; see the notes after the results.", "values": {"plasma_frequency_eV": 2.36, "rms_fermi_velocity_1e5_m_per_s": 2.37, "resistivity_times_mean_free_path_1e-16_ohm_m2": 22.6, "lowest_plasma_frequency_eV": 0.92, "highest_plasma_frequency_eV": 2.86, "resistivity_times_mean_free_path_along_best_axis_1e-16_ohm_m2": 15.3, "resistivity_times_mean_free_path_along_worst_axis_1e-16_ohm_m2": 129, "spin_polarisation_of_current_percent": 1}, "structure": {"cell": {"a": 4.254, "b": 36.491, "c": 4.233}, "sites": [["Sc", "4c", 0, 0.0343, 0.25], ["Sc", "4c", 0, 0.2499, 0.25], ["Sc", "4c", 0, 0.4645, 0.25], ["Sc", "4c", 0, 0.6099, 0.25], ["Sc", "4c", 0, 0.8238, 0.25], ["Sb", "4c", 0, 0.6901, 0.25], ["Sb", "4c", 0, 0.9046, 0.25]], "relaxed_in": "r²SCAN", "starting_structure": "a calculated one from the Alexandria database"}, "ground_state": {"method": "r²SCAN", "program": "dft", "energy_above_hull_meV_per_atom": 22, "magnetic_order": "ferrimagnetic", "kind_of_order_is_decided_in_this_method": false}, "notes_on_the_results": {"notes": ["The plasma frequency is 2.86 eV along c, 2.77 along a and 0.92 along b, with a root mean square of 2.36.", "The resistivity times λ is 15.3 × 10⁻¹⁶ Ω m² along c, 16.7 along a and 129 along b, with a harmonic mean of 22.6.", "The mean plasma frequency is 1.68 eV for the majority spin and 1.66 eV for the minority spin, which add in squares. In these sums the two spins have 0.51 and 0.38 states per eV and atom, with root-mean-square velocities of 2.22 and 2.56 × 10⁵ m/s. With one relaxation time, the current's spin polarisation is 1%, in favour of the majority spin.", "The remaining notes are on the crystal's structure and ground state.", "The magnetic order is undecided, since the lowest states are too close to rank with confidence. DFT often gives a metal weak moments that the real one lacks, so this one's may not be real."]}, "run_times": {"this_property": ["r²SCAN single point with band energies, 8 runs (14 atoms, 256 k-points, spin-polarised): from 42 s (bands at 52 k-points) to 1.8 min (bands at 320 k-points) on 16 vCPUs (AMD EPYC), summing to 10 min.", "BoltzTraP2, band interpolation and Boltzmann transport, 4 runs (14 atoms): from 6 s (20 bands, 52 irreducible k-points) to 10 s (21 bands, 830 irreducible k-points) on 4 vCPUs (AMD EPYC), summing to 29 s.", "Together these used 2.8 vCPU-hours."]}}